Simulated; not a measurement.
{"fragment": "CH3CHCHC", "formula": "C4H5", "face": "Ru(10-11)", "about": "Part of a network of reactions for the thermal atomic layer deposition of Ru on itself. The slab was cut from the crystal at rev-vdW-DF2's lattice (a = 2.711, c = 4.276 Å), and is 6.5 Å thick, with its lowest 50% of atoms held. In rev-vdW-DF2 its surface energy is 10% above that of the lowest face that was tried, (0001). In rev-vdW-DF2's tests of this slab with Cl, CO and an adatom, a finer k-mesh than the energies' moved an energy of adsorption by up to 0.02 eV (1.0%), a wider cell (where the site was the same) by 0.008 eV (0.4%), and more held layers by 0.09 eV (4.8%), where the percentages are of those energies' mean size.", "method": "Plane-wave PAW DFT. rev-vdW-DF2 made the structures and vibrations, from starts that learned potentials proposed, and r²SCAN+rVV10, optB88-vdW and RPBE are single points on those structures. optB88-vdW is close kin to rev-vdW-DF2, so their agreement shows little, and RPBE has no dispersion, so it binds large fragments too weakly. A star marks what is adsorbed. Each fragment is alone in its cell on a clean face, where a film that grows is crowded and rough. Energies are electronic, with no zero-point energy unless they say so. The slab is Ru56, with its lowest 28 atoms held, in a cell of 0.93 nm² by 25 Å, with a dipole correction. Its k-mesh is 2×2 shifted for structures and 3×3 for energies, which are extrapolated from a Gaussian smearing of 0.2 eV. Each energy had a search for lower electronic states. rev-vdW-DF2's also tested for a magnet, and the other methods have spin only where it found one. Free molecules and solids were relaxed in rev-vdW-DF2 too, in cells and meshes of their own, and each method has one cutoff for them and the slab. Atoms count as bonded within 1.22 times the sum of their covalent radii plus 0.1 Å, and hollows of different stacking aren't told apart. Wavenumbers are with the slab held still, so by the reduced mass the stretch of a bond to one of its atoms is too low, by up to about half where that atom is much the lighter.", "search": "The learned potential PET-MAD relaxed 112 starts, which were made by docking it at random sites. It then tried 64 changes to the lowest. Another learned potential relaxed 144 more starts. DFT relaxed 5 of the proposed structures.", "known_errors": ["Against 9 binding energies of H, O and small molecules on Ru, Rh and Ir, derived from measurements, the mean absolute error was 0.33 eV (29% of the mean size) in rev-vdW-DF2, 0.49 (43%) in r²SCAN+rVV10, 0.33 (29%) in optB88-vdW and 0.29 (25%) in RPBE. In rev-vdW-DF2, all of them were too strong. RPBE's error is mostly that of NH₃ and two alkanes, which it binds too weakly or not at all. In rev-vdW-DF2, 7 differences between them of over 0.2 eV (0.61 on average) were 25% off, and 100% had the right sign. So rev-vdW-DF2 missed our pass mark (0.2 eV and 25%, with differences under 50% off and 85% right in sign). Trends between faces are barely tested. No measured case had a halogen, a precursor or a large ligand, or was on Mo or a compound.", "A random 75 early fragments were searched again, about three times as hard and from another seed. In rev-vdW-DF2 that found a state over 0.1 eV lower (3% of a mean formation energy) in 6 of them, by at most 0.8 eV. The larger ones among them had had about 50 to 65 starts on PET-MAD, where later ones have 112."], "first_starts_that_became_something_else_on_PET-MAD": {"CH3CHCC* + H*": 2}, "formation_energy_eV": {"reaction": "4 CH4(g) → CH3CHCHC* + 5.5 H2(g)", "rev-vdW-DF2": 2.27, "r²SCAN+rVV10": 2.54, "optB88-vdW": 2.37, "RPBE": 3.67, "range": "1.40 eV, 52% of their mean size (0.27 eV without RPBE)", "signs": "agree"}, "in_rev-vdW-DF2": {"bonded": "C to 4 Ru; C to 1 Ru (×2)", "bonds_to_the_slab_Å": {"C1–Ru(s)": [2.05, 2.08, 2.2, 2.35], "C2–Ru(s)": [2.24], "C4–Ru(s)": [2.23]}, "own_bonds_Å": {"C1–C2": 1.43, "C2–H3": 1.1, "C2–C4": 1.43, "C4–H5": 1.09, "C4–C6": 1.5, "C6–H7": 1.1, "C6–H8": 1.1, "C6–H9": 1.1}, "bader_charge_e": -0.6, "bader_charges_e": {"C1": -0.55, "C2": -0.1, "H3": 0.05, "C4": -0.1, "H5": 0.04, "C6": 0.03, "H7": 0.02, "H8": 0.01, "H9": 0.0}, "work_function_eV": {"clean": 5.2, "with_it": 4.62}, "d_band_centre_of_the_bonded_atoms_when_clean_eV": -1.38, "largest_move_of_a_slab_atom_Å": 0.13, "wavenumbers_cm-1": "54 117 181 223 233 335 338 421 445 585 769 838 909 999 1074 1156 1178 1256 1353 1380 1424 1434 2908 2956 2966 3003 3019", "poses_and_their_eV_above_it_on_the_structures_mesh": [["C to 4 Ru; C to 1 Ru (×2)", 0.0], ["C to 4 Ru; C to 1 Ru (×2)", 0.05], ["C to 4 Ru; C to 1 Ru (×2)", 0.21], ["C to 4 Ru; C to 1 Ru; C to 2 Ru; H to 1 Ru", 0.27]], "structure_Å": "C1 0.00 0.00 0.92; C2 -0.19 0.97 1.95; H3 0.68 1.53 2.35; C4 -1.50 1.38 2.33; H5 -2.26 0.59 2.41; C6 -1.72 2.57 3.22; H7 -2.73 2.98 3.10; H8 -1.60 2.30 4.28; H9 -0.99 3.38 3.00; Ru(s) 1.33 1.52 -0.27; Ru(s) 1.31 -1.15 -0.20; Ru(s) -1.32 1.57 0.12; Ru(s) -1.35 -1.26 0.04"}, "run_times": ["a search for a fragment's poses with the learned potential PET-MAD (65 atoms): 560 s on 16 vCPUs (Intel Xeon).", "relaxations with a learned potential, and not DFT (65 atoms): 11 s on one shared H100.", "rev-vdW-DF2 relaxation of a slab, 6 runs (56 to 65 atoms): 27 to 373 s each on 16 vCPUs (AMD EPYC, Intel Xeon).", "rev-vdW-DF2 single point on a slab, with a search for lower electronic states, 3 runs (56 to 65 atoms): 19 to 386 s each on 16 vCPUs (AMD EPYC, Intel Xeon).", "r²SCAN+rVV10 single point on a slab, with a search for lower electronic states, 2 runs (56 to 65 atoms): 107 to 181 s each on 16 vCPUs (AMD EPYC).", "optB88-vdW single point on a slab, with a search for lower electronic states, 2 runs (56 to 65 atoms): 65 to 68 s each on 16 vCPUs (Intel Xeon).", "RPBE single point on a slab, with a search for lower electronic states, 2 runs (56 to 65 atoms): 29 to 41 s each on 16 vCPUs (AMD EPYC).", "rev-vdW-DF2 force constants of an adsorbate by finite differences in the DFT code, 2 runs (65 atoms): 268 to 439 s each on 16 vCPUs (AMD EPYC)."]}